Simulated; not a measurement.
{"formula": "FeCr2O4", "space_group": "Fd-3m", "property": "the elastic constants, and the bulk, shear and Young's moduli", "method": {"name": "small strains, starting from the crystal as relaxed in optB88-vdW", "program": "VASP 6.6.1", "run_in": "optB88-vdW", "as_run": ["VASP strained the relaxed crystal, in optB88-vdW."], "in_general": "The cell is strained slightly along each independent direction, its atoms are relaxed, and the elastic constants are read from the stresses, in the ground state's own method and magnetic order. The moduli are Hill's means for a dense polycrystal at 0 K. They say how a perfect crystal gives at first, and nothing of when it yields or breaks. Our DFT code, VASP or ABINIT gives the forces and stresses, and our own scripts fit the constants to them. Outside our DFT code they also relax the atoms, and they correct VASP's stress for its cutoff.", "caveats": ["The ground state's runs didn't search the filling of the open d or f shell, so a state of lower energy, perhaps with a gap, may have been missed."]}, "notes": ["VASP strained the relaxed crystal, in optB88-vdW."], "values": {"bulk_modulus_in_GPa": 184, "shear_modulus_in_GPa": 60, "Young's_modulus_in_GPa": 162}, "structure": {"origin_choice": 2, "cell": {"a": 8.355}, "sites": [["Fe", "8a", 0.125, 0.125, 0.125], ["Cr", "16d", 0.5, 0.5, 0.5], ["O", "32e", 0.2608, 0.2608, 0.2608]], "relaxed_in": "optB88-vdW", "starting_structure": "a measured one from the Crystallography Open Database"}, "notes_on_the_results": {"notes": ["Elastic constants in GPa (atoms relaxed under strains of about 2%, averaged over magnetic domains): C₁₁ = 243, C₁₂ = 155, C₄₄ = 73.6.", "A polycrystal, by Hill's mean: bulk modulus 184 GPa, shear modulus 59.9 GPa, Young's modulus 162 GPa, Poisson's ratio 0.35."]}, "run_times": {"this_calculation": ["The learned potential PET-OMat, finite-difference Hessian to precondition DFT's relaxation, 5 runs (14 atoms): 9 to 11 s each on 4 vCPUs (Intel Xeon), summing to 52 s.", "VASP, optB88-vdW relaxation in a fixed cell for the elastic constants, 5 runs (14 atoms, 10×10×10 k-mesh, spin-polarised): from 21 min (2 steps) to 2.6 h (4 steps) on 16 vCPUs, summing to 9.4 h.", "Together these used 150 vCPU-hours."]}}